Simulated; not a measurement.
{"series": "Core levels after a step on hydroxylated hexagonal La₂O₃(0001), with 10.0 OH per nm²: first M(C₅H₅)(NMe₂)₃ binds at O–H and loses NMe₂ as HNMe₂; and in this step the grafted group loses NMe₂ as HNMe₂ to another O–H", "what_changes": "the central atom M", "about": "These values are gathered from the members' own records, and the series may have further members that aren't given here. A pair of members is compared in the methods that have both. The methods disagree on it if two put it in opposite orders, each by more than any stated margin, and it's otherwise too close to tell if one is within that margin. Signs are counted likewise. A percentage is null where the mean size is within the margin. Agreement between methods doesn't show that they're right.", "quantities": [{"quantity": "N 1s binding energy from the clean face's vacuum level, in eV", "methods_and_checks": ["Plane-wave PAW DFT in VASP 6.6.1, as the difference of total energies with and without a core hole, corrected on a surface for the hole's periodic images. Each functional takes the same structure, which r²SCAN+rVV10 in our DFT code relaxed, mostly from a learned potential's proposal. Each element's binding energies are tied to one measured line, so the functionals' agreement on their size shows little, and it's their changes between members that test them. The runs have a frozen core, and on our test molecules r²SCAN's 2p shifts of Al, Si, P and S were on average 6 to 7% larger than all-electron PySCF's, by up to 0.6 eV, and some metals' were off by as large a share or more. A small shift whose initial- and final-state parts nearly cancel can be off by a larger one. A member with unlike atoms of an element gives the sort that its note names. Unless the quantity names an element, that atom can be of another element from one member to the next, as the one that binds comes first. Outside metals each face has its own zero, its vacuum level, so a change of binding energy between faces includes that of their potentials, and spectra wouldn't show it as it stands. Members can differ in their site and coverage, and their own records have the known errors."], "members": [{"member": "Hf", "note": "1s of N in C7H11HfN, bonded to 2 C and Hf; its own record has a doubt; its sort is unchecked against measurements. Its energy was slow to settle, as La₂O₃'s is without a hole too.", "r²SCAN": 401.95, "HSE06": 402.01, "PBEsol": 402.09}, {"member": "Zr", "note": "1s of N in C7H11NZr, bonded to 2 C and Zr; its own record has a doubt; its sort is unchecked against measurements. Its energy was slow to settle, as La₂O₃'s is without a hole too.", "r²SCAN": 400.96, "HSE06": 401.01, "PBEsol": 401.13}], "agreement": {"margin": 0.1, "all methods": {"on_each_member's_sign": {"agree": 2, "disagree": 0}, "on_each_pair's_order": {"agree": 1, "disagree": 0}}, "HSE06 against r²SCAN": {"on_each_member's_sign": {"agree": 2, "disagree": 0}, "on_each_pair's_order": {"agree": 1, "disagree": 0}, "mean_difference": 0.055, "mean_absolute_difference_as_percent_of_the_mean_size": 0.0, "mean_absolute_difference_in_changes_between_members_as_percent_of_their_mean_size": 1.0}, "PBEsol against r²SCAN": {"on_each_member's_sign": {"agree": 2, "disagree": 0}, "on_each_pair's_order": {"agree": 1, "disagree": 0}, "mean_difference": 0.155, "mean_absolute_difference_as_percent_of_the_mean_size": 0.0, "mean_absolute_difference_in_changes_between_members_as_percent_of_their_mean_size": 3.0}}}, {"quantity": "C 1s binding energy from the clean face's vacuum level, in eV", "methods_and_checks": ["Plane-wave PAW DFT in VASP 6.6.1, as the difference of total energies with and without a core hole, corrected on a surface for the hole's periodic images. Each functional takes the same structure, which r²SCAN+rVV10 in our DFT code relaxed, mostly from a learned potential's proposal. Each element's binding energies are tied to one measured line, so the functionals' agreement on their size shows little, and it's their changes between members that test them. The runs have a frozen core, and on our test molecules r²SCAN's 2p shifts of Al, Si, P and S were on average 6 to 7% larger than all-electron PySCF's, by up to 0.6 eV, and some metals' were off by as large a share or more. A small shift whose initial- and final-state parts nearly cancel can be off by a larger one. A member with unlike atoms of an element gives the sort that its note names. Unless the quantity names an element, that atom can be of another element from one member to the next, as the one that binds comes first. Outside metals each face has its own zero, its vacuum level, so a change of binding energy between faces includes that of their potentials, and spectra wouldn't show it as it stands. Members can differ in their site and coverage, and their own records have the known errors."], "members": [{"member": "Hf", "note": "1s of C in C7H11HfN, bonded to H, 2 C and Hf; its own record has a doubt; its sort is unchecked against measurements. Its energy was slow to settle, as La₂O₃'s is without a hole too.", "r²SCAN": 288.78, "HSE06": 288.89, "PBEsol": 288.79}, {"member": "Zr", "note": "1s of C in C7H11NZr, bonded to 3 H and N; its own record has a doubt; its sort is unchecked against measurements. Its energy was slow to settle, as La₂O₃'s is without a hole too.", "r²SCAN": 289.01, "HSE06": 289.05, "PBEsol": 288.94}], "agreement": {"margin": 0.1, "all methods": {"on_each_member's_sign": {"agree": 2, "disagree": 0}, "on_each_pair's_order": {"agree": 1, "disagree": 0}}, "HSE06 against r²SCAN": {"on_each_member's_sign": {"agree": 2, "disagree": 0}, "on_each_pair's_order": {"agree": 1, "disagree": 0}, "mean_difference": 0.075, "mean_absolute_difference_as_percent_of_the_mean_size": 0.0, "mean_absolute_difference_in_changes_between_members_as_percent_of_their_mean_size": 30.4}, "PBEsol against r²SCAN": {"on_each_member's_sign": {"agree": 2, "disagree": 0}, "on_each_pair's_order": {"agree": 1, "disagree": 0}, "mean_difference": -0.03, "mean_absolute_difference_as_percent_of_the_mean_size": 0.0, "mean_absolute_difference_in_changes_between_members_as_percent_of_their_mean_size": 34.8}}}, {"quantity": "shift from the substrate's own line, of a surface atom that the species has changed, in eV", "methods_and_checks": ["Plane-wave PAW DFT in VASP 6.6.1, as the difference of total energies with and without a core hole, corrected on a surface for the hole's periodic images. Each functional takes the same structure, which r²SCAN+rVV10 in our DFT code relaxed, mostly from a learned potential's proposal. Each element's binding energies are tied to one measured line, so the functionals' agreement on their size shows little, and it's their changes between members that test them. The runs have a frozen core, and on our test molecules r²SCAN's 2p shifts of Al, Si, P and S were on average 6 to 7% larger than all-electron PySCF's, by up to 0.6 eV, and some metals' were off by as large a share or more. A small shift whose initial- and final-state parts nearly cancel can be off by a larger one. A member with unlike atoms of an element gives the sort that its note names. Unless the quantity names an element, that atom can be of another element from one member to the next, as the one that binds comes first. Outside metals each face has its own zero, its vacuum level, so a change of binding energy between faces includes that of their potentials, and spectra wouldn't show it as it stands. Members can differ in their site and coverage, and their own records have the known errors."], "members": [{"member": "Hf", "note": "1s of surface O bonded to 2 La, and to Hf of the species; its own record has a doubt; its sort is unchecked against measurements. Its energy was slow to settle, as La₂O₃'s is without a hole too.", "r²SCAN": 1.02, "HSE06": 1.05, "PBEsol": 0.93}, {"member": "Zr", "note": "1s of surface O bonded to 3 La, and to Zr of the species; its own record has a doubt; its sort is unchecked against measurements. Its energy was slow to settle, as La₂O₃'s is without a hole too.", "r²SCAN": 0.57, "HSE06": 0.55, "PBEsol": 0.48}], "agreement": {"margin": 0.1, "all methods": {"on_each_member's_sign": {"agree": 2, "disagree": 0}, "on_each_pair's_order": {"agree": 1, "disagree": 0}}, "HSE06 against r²SCAN": {"on_each_member's_sign": {"agree": 2, "disagree": 0}, "on_each_pair's_order": {"agree": 1, "disagree": 0}, "mean_difference": 0.005, "mean_absolute_difference_as_percent_of_the_mean_size": 3.1, "mean_absolute_difference_in_changes_between_members_as_percent_of_their_mean_size": 11.1}, "PBEsol against r²SCAN": {"on_each_member's_sign": {"agree": 2, "disagree": 0}, "on_each_pair's_order": {"agree": 1, "disagree": 0}, "mean_difference": -0.09, "mean_absolute_difference_as_percent_of_the_mean_size": 11.3, "mean_absolute_difference_in_changes_between_members_as_percent_of_their_mean_size": 0.0}}}]}